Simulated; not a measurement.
{"formula": "CsSbCl4", "space_group": "C2/m", "property": "refractive index and optical absorption", "method": {"name": "r²SCAN+rVV10 by independent particles, moved to HSE06's gap, without excitons, local fields, phonons or spin–orbit coupling", "program": "dft", "known_error": "In our tests on 54 crystals with direct gaps over 1.2 eV, it missed the refractive index measured below the gap by 3% on average, while Abbe numbers were about a quarter too high, and absorption near the edge was often only half the measured."}, "notes": ["Local fields, which are strong in a molecule or a molecular ion, would lower the index most along its bonds, and can halve the birefringence. If p, d or f levels of Sb form a band edge, spin–orbit coupling mixes them, which can brighten a weak or forbidden transition, though not one that parity forbids.", "The onsets rest on HSE06's gap, which is too narrow in such halides, and leave out excitons, which lower a real edge and so take back part of that error. In our tests on five, that gap lay from 1.5 eV under the measured edge of absorption to 0.3 above it.", "Coordinates of k are in the reciprocal axes of the conventional cell.", "The remaining notes are on the crystal's structure and ground state.", "The gap of a halide in r²SCAN+rVV10 is typically 25 to 35% too narrow, by our tests.", "With spin–orbit coupling a gap in r²SCAN+rVV10 is usually too narrow, so it needn't be nearer the real one than the gap without."], "caution": "Some of these results are doubtful; see the notes after them.", "values": {"refractive_index_at_long_wavelengths": 1.94, "electronic_permittivity": 3.75, "refractive_index_at_589_nm": 2.0, "refractive_index_at_589_nm_by_polarisation": {"at 56° from c": 1.9, "at 30° from a": 2.03, "along b": 2.06}, "birefringence_at_long_wavelengths": 0.136, "birefringence_at_589_nm": 0.159, "abbe_number": 21, "onset_of_direct_absorption_at_1_per_μm_eV": 4.64, "onset_above_band_gap_eV": 0.24, "onset_of_direct_absorption_at_10_per_μm_eV": 4.66, "direct_absorption_at_589_nm_per_μm": 0, "efficiency_of_an_ideal_solar_cell_0.5_μm_thick_by_direct_absorption_percent": 0.0}, "structure": {"cell": {"a": 12.369, "b": 7.308, "c": 8.882, "beta": 115.18}, "sites": [["Cs", "4i", 0.1146, 0, 0.3674], ["Sb", "4i", 0.3856, 0, 0.1093], ["Cl", "4g", 0, 0.2398, 0], ["Cl", "4i", 0.4238, 0, 0.6488], ["Cl", "8j", 0.1775, 0.2454, 0.7525]], "relaxed_in": "r²SCAN+rVV10", "starting_structure": "a calculated one from the Alexandria database"}, "ground_state": {"method": "r²SCAN+rVV10", "program": "dft", "energy_above_hull_meV_per_atom": 8, "magnetic_order": "none"}, "notes_on_the_results": {"notes": ["Every transition is moved up by 0.62 eV, which makes the least direct gap 4.64 eV, as in HSE06. The band gap in HSE06 is 4.39 eV, and without phonons nothing is absorbed between the two.", "The transition across r²SCAN+rVV10's least direct gap, at the zone-boundary point k = (0.5, 0.5, 0), is weak: its Kane energy 2|p|²/m is 0.93 eV, as a mean over polarisations. The first transition at that point whose mean Kane energy is 1 eV or more lies 0.34 eV higher. But absorption is strong just above that gap, so the transition across the least direct gap doesn't describe the edge.", "Up to 12 eV, the mean ε₂, smoothed by 0.1 eV, has peaks of 4.4 at 5.0 eV, 5.7 at 5.6 eV, 4.3 at 6.9 eV and 3.0 at 8.4 eV.", "Spin–orbit coupling, which is left out, narrows the least direct gap by 0.15 eV, and may move the onsets by as much."]}, "run_times": {"this_property": ["HSE06 single point with band energies (12 atoms, 16 k-points, bands at 4 k-points): 18 s on 16 vCPUs (Intel Xeon).", "r²SCAN+rVV10 single point with independent-particle optics (12 atoms, 48 k-points, 116 bands, k·p interpolation between the k-points): 78 s on 4 vCPUs (Intel Xeon).", "r²SCAN+rVV10 single point with independent-particle optics (12 atoms, 48 k-points, 1 k-point for the optics, 31 empty bands): 53 s on 4 vCPUs (Intel Xeon).", "Together these used 14 vCPU-minutes."]}}